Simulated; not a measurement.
{"formula": "Cu2ZnGeTeS3", "space_group": "Cm", "property": "quasiparticle band gap", "method": {"name": "G₀W₀ from r²SCAN with the DFT code's correction for the incomplete basis, without phonons or spin–orbit coupling, but for the values that name the coupling", "program": "The DFT code, with the basis correction from", "known_error": "In our tests on 40 compounds of Cu, G₀W₀ from r²SCAN with the basis correction and the self-energy's diagonal alone missed 26 measured band gaps by 0.3 eV on average (by 14% in the median) and by 0.8 at worst, and was too wide in 6 and too narrow in 20. It lay from 0.19 eV below to 0.78 eV above the 14 measured optical gaps, which excitons can lower, and differed from them by 7% in the median. Spin–orbit coupling was included in those tests."}, "notes": ["For the gap with spin–orbit coupling, each band edge is moved as the coupling moves it in r²SCAN."], "values": {"band_gap_eV": 1.13, "gap_type": "direct", "valence_top_at": "Γ", "conduction_bottom_at": "Γ", "least_direct_gap_eV": 1.13, "numerical_error_eV": 0.26, "quasiparticle_weight_at_valence_top": 0.7, "quasiparticle_weight_at_conduction_bottom": 0.74, "gap_between_the_same_states_in_r²SCAN_eV": 0.44, "gap_between_the_same_states_with_bare_exchange_eV": 7.8, "band_gap_with_spin_orbit_eV": 1.13, "least_direct_gap_with_spin_orbit_eV": 1.13}, "structure": {"cell": {"a": 7.785, "b": 7.657, "c": 6.694, "beta": 124.89}, "sites": [["Cu", "4b", 0, 0.2198, 0], ["Zn", "2a", 0.4911, 0, 0.457], ["Ge", "2a", 0.9678, 0, 0.4671], ["Te", "2a", 0.3682, 0, 0.7469], ["S", "2a", 0.8589, 0, 0.7168], ["S", "4b", 0.3564, 0.2598, 0.2177]], "relaxed_in": "r²SCAN", "starting_structure": "a calculated one from the Open Quantum Materials Database"}, "ground_state": {"method": "r²SCAN", "program": "dft", "energy_above_hull_meV_per_atom": 52, "band_gap_eV": 0.44, "band_gap_with_spin_orbit_eV": 0.43, "magnetic_order": "none"}, "notes_on_the_results": {"notes": ["On 72 k-points, with the screening and the empty bands cut off at 100 eV, G₀W₀'s gap is an unconverged 0.83 eV between the final edge states. Extrapolating the mesh, from 32 and 72 points, changes that by +0.07 eV. The DFT code's own correction for the incomplete basis, taken from two further runs on that finer mesh, one without it and one with it and with the program's own choice of bands and screening cutoff, changes it by +0.24 eV. The numerical error is about ±0.26 eV, mostly from the basis. The basis's share of that error isn't measured for this crystal, but is taken as 40% of the correction, and at least 0.25 eV.", "The compact d levels of Cu and Zn converge very slowly with the basis in GW, so where they form a band edge, the gap rests on the DFT code's correction for that basis, and may be off by a few tenths of an eV. Its accuracy isn't established for Zn, where the error may be larger.", "Spin–orbit coupling changes r²SCAN's gap by under 0.02 eV.", "With the coupling, r²SCAN's least direct gap is 0.43 eV. Its bands are taken not to be inverted, since the states on the gap's two sides don't exchange their weights on the elements.", "As is usual, this G₀W₀ takes only the self-energy's diagonal, and linearises the quasiparticle equation. The weights Z are from the runs without the basis correction.", "The DFT code gives the quasiparticle levels and their correction for the basis, and our own scripts extrapolate them in k-points and interpolate them onto a denser mesh of k-points."]}, "run_times": {"this_property": ["G₀W₀@r²SCAN quasiparticle energies with their ground state (8 atoms, 32 k-points, 421 bands, 100 eV screening cutoff): 39 s on 4 vCPUs (AMD EPYC).", "G₀W₀@r²SCAN quasiparticle energies with their ground state (8 atoms, 72 k-points, 421 bands, 100 eV screening cutoff): 27 s on 16 vCPUs (AMD EPYC).", "r²SCAN single point with band energies, 3 runs (8 atoms): from 10 s (128 k-points, bands at 29 k-points) to 11 s (100 k-points, bands at 8 k-points) on 4 vCPUs, summing to 32 s.", "G₀W₀@r²SCAN quasiparticle energies without the basis correction, with their ground state (8 atoms, 72 k-points, 421 bands, 100 eV screening cutoff): 1.9 min on 4 vCPUs (Intel Xeon).", "G₀W₀@r²SCAN quasiparticle energies with the basis correction, with their ground state (8 atoms, 72 k-points, 269 bands, 100 eV screening cutoff): 2.2 min on 4 vCPUs (Intel Xeon).", "r²SCAN+SOC single point with band energies (8 atoms, 100 k-points, with a search for the band edges over many further k-points): 57 s on 4 vCPUs (Intel Xeon 6975P-C).", "r²SCAN+SOC single point with band energies (8 atoms, 100 k-points, bands at 8 k-points): 14 s on 16 vCPUs (AMD EPYC).", "Together these used 36 vCPU-minutes."]}}